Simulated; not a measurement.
{"material": "Tl(0001) on Ti-ended PbTiO₃(100) (tetragonal perovskite structure)", "family": "metal films on oxides and halides", "design": {"metal": "Tl(0001)", "substrate": "PbTiO3(100):Ti"}, "interface": "Tl(0001) on Ti-ended PbTiO₃(100) (tetragonal perovskite structure)", "metal_structure": "hcp", "model": "A clean film on a clean face, at 0 K. It is strained to a common cell with at least six of its atoms to a layer, and never to a smaller one or a multiple of that, even where the two lattices match, so it usually meets the face at many different sites. The work of adhesion is the work to part them, or twice the metal's surface energy if that is less. The contact angle follows from it by the Young–Dupré equation.", "method": "r²SCAN+rVV10 with PAW at 450 eV, in the DFT code. The learned potential PET-MAD searched for the face's reconstruction and the film's placing, and DFT relaxed the lowest that it found, with the ceramic's lower half held and the film's outer layers rigid. There is no dipole correction. Each material's crystal and surface energy, and an insulator's band edges, were calculated once beforehand, and aren't among this design's timed runs.", "check_against_measurements": {"summary": "The work of adhesion was compared with published wetting, mostly read at second hand (Harding 1970, Ogino 1973, Li 1992, Gladkikh 2015, and others). Nearly all is of liquid drops, whose works were divided by 0.78, the median ratio of the liquids' measured tensions to the calculated surface energies. On 46 pairs, changes were 0.73 J/m² off, against 0.84 for predicting none, but changes of substrate alone were no better than predicting none, and Fe, Co and Ni on silica came out about 1 J/m² too low. So the least change is supported only for a change of metal. A single contact angle, fitted to all pairs, does better, at 0.60. Pairs that reacted in the laboratory were left out, though some are allowed here, such as Ti on MgO. The angle was not scored, and the height and the barrier are unchecked. Three pairs that were found later, on Y₂O₃ and BaTiO₃, were missed by 0.4 to 0.6 J/m², and leave those figures nearly as they are. Only 16 of the listed crystals were compared, so the rest are unchecked, as are films of Sb, Bi and compounds.", "properties": {"work of adhesion": {"bar": "missed, with an error in a change of 0.73 J/m² where at most 0.45 was allowed, and 73% of signs right where 80% were needed", "least_change_taken_as_resolved": "0.8 J/m²"}}, "failed": {"a work of adhesion's change between two substrates": "an error in a change of 0.68 J/m², against a bar of 0.45 and 0.60 for predicting no change"}}, "warnings": ["This face's ending names its highest atoms, or an ionic crystal's highest cation, which needn't make up its whole outer plane.", "A barrier below about 1 eV may be no barrier at all, since r²SCAN's Fermi level stops near its own conduction edge, which lies up to 0.8 eV below HSE06's.", "There is no Hubbard U, and no spin unless the metal is a magnet, so electrons that pass to the oxide's cations are poorly described.", "There is no spin–orbit coupling, which weakens the bonds of metallic bismuth, and lowers the conduction edge of a compound of lead or bismuth."], "work_of_adhesion_J_per_m2": 0.63, "work_to_part_J_per_m2": 0.63, "work_to_part_before_sides_relax_J_per_m2": 0.67, "work_to_part_by_PET_MAD_J_per_m2": 0.32, "given_back_as_sides_relax_J_per_m2": {"film": 0.02, "ceramic": 0.02}, "contact_angle_degrees": 70, "metal_surface_energy_J_per_m2": 0.47, "ceramic_surface_energy_mean_of_both_faces_J_per_m2": 1.07, "first_layer_above_highest_ceramic_atom_angstrom": 2.71, "first_layer_to_nearest_ceramic_atom": {"Tl–Ti": {"least_angstrom": 3.26, "mean_angstrom": 3.37, "film_atoms": 8, "film_atoms_near_the_least": 8, "near_means_within_angstrom": 0.35}, "Tl–O": {"least_angstrom": 2.72, "mean_angstrom": 2.89, "film_atoms": 8, "film_atoms_near_the_least": 6, "near_means_within_angstrom": 0.35}, "Tl–Pb": {"least_angstrom": 4.48, "mean_angstrom": 4.89, "film_atoms": 8, "film_atoms_near_the_least": 3, "near_means_within_angstrom": 0.35}}, "in_the_top_angstrom_of_a_cell_of_the_bare_face": "2 O and 1 Ti", "area_angstrom2": 81.7, "film_principal_strains": [0.0301, -0.0602], "angle_as_laid_between_film_shortest_in_plane_bond_and_face_shortest_repeat_degrees": 8.8, "k_mesh": [3, 3, 1], "electron_barrier_with_HSE06_edges_eV": 0.64, "ceramic_HSE06_gap_on_its_mesh_eV": 2.93, "barrier_range_over_the_middle_atoms_eV": 0.22, "barrier_definition": "The bulk's HSE06 conduction edge, lined up on the electrostatic potential at the slab's middle atoms, less the slab's r²SCAN+rVV10 Fermi level. The range is the span of those atoms' line-ups. That span is between single sites of a thin, relaxed slab, and isn't the mean's error. In 173 test designs the innermost atoms alone moved the mean by at most about 0.25 eV.", "bulk_HSE06_and_r2SCAN_edges_seconds_on_16_CPUs": 9, "crystals": ["PbTiO₃ is indexed in P4mm, with a = 3.874 Å, c = 4.215 Å, as DFT relaxed it. It started from the Crystallography Open Database's entry 2107521, which PET-MAD relaxed first."], "structure_relaxed_by_PET_MAD": {"cell_angstrom": [[-7.749, 4.215, 0.0], [-3.874, -8.43, 0.0], [0.0, 0.0, 32.175]], "elements": ["Ti", "Ti", "Ti", "Ti", "Ti", "O", "O", "O", "O", "O", "O", "O", "O", "O", "O", "Pb", "Pb", "Pb", "Pb", "Pb", "O", "O", "O", "O", "O", "Ti", "Ti", "Ti", "Ti", "Ti", "O", "O", "O", "O", "O", "O", "O", "O", "O", "O", "Pb", "Pb", "Pb", "Pb", "Pb", "O", "O", "O", "O", "O", "Ti", "Ti", "Ti", "Ti", "Ti", "O", "O", "O", "O", "O", "O", "O", "O", "O", "O", "Pb", "Pb", "Pb", "Pb", "Pb", "O", "O", "O", "O", "O", "Tl", "Tl", "Tl", "Tl", "Tl", "Tl", "Tl", "Tl", "Tl", "Tl", "Tl", "Tl", "Tl", "Tl", "Tl", "Tl", "Tl", "Tl", "Tl", "Tl", "Tl", "Tl", "Tl", "Tl", "Tl", "Tl", "Tl", "Tl", "Tl", "Tl", "Tl", "Tl"], "positions_angstrom": [[-5.808, -6.186, 15.065], [-5.81, -1.926, 15.059], [-9.687, -1.963, 15.066], [-1.932, -1.918, 15.051], [-5.809, 2.272, 15.053], [-1.934, 0.493, 15.12], [-5.806, -3.686, 15.142], [-9.674, -3.716, 15.122], [-1.944, -3.679, 15.156], [-5.826, 0.514, 15.144], [-7.744, -5.854, 15.279], [-7.749, -1.617, 15.256], [-3.872, -5.857, 15.266], [-3.872, -1.602, 15.259], [-7.742, 2.599, 15.277], [-7.73, -4.169, 13.34], [-7.756, 0.04, 13.34], [-3.871, -4.173, 13.361], [-3.875, 0.045, 13.309], [-3.862, -8.381, 13.3], [-5.812, -5.829, 13.246], [-5.812, -1.607, 13.234], [-9.689, -1.608, 13.244], [-1.932, -1.619, 13.232], [-5.809, 2.592, 13.238], [-5.808, -6.158, 11.238], [-5.813, -1.948, 11.235], [-9.686, -1.943, 11.239], [-1.936, -1.954, 11.232], [-5.807, 2.265, 11.232], [-1.934, 0.511, 11.291], [-5.814, -3.708, 11.288], [-9.688, -3.704, 11.294], [-1.937, -3.712, 11.279], [-5.808, 0.505, 11.28], [-7.748, -5.794, 11.292], [-7.748, -1.578, 11.292], [-3.874, -5.794, 11.293], [-3.872, -1.577, 11.292], [-7.746, 2.638, 11.291], [-7.749, -4.238, 9.332], [-7.749, -0.023, 9.332], [-3.874, -4.238, 9.332], [-3.874, -0.023, 9.332], [-7.749, 4.192, 9.332], [-5.812, -5.821, 9.332], [-5.812, -1.606, 9.332], [-9.686, -1.606, 9.332], [-1.937, -1.606, 9.332], [-5.812, 2.609, 9.332], [-5.812, -6.198, 7.343], [-5.812, -1.983, 7.343], [-9.686, -1.983, 7.343], [-1.937, -1.983, 7.343], [-5.812, 2.232, 7.343], [-1.935, 0.454, 7.339], [-5.81, -3.761, 7.339], [-9.684, -3.761, 7.339], [-1.935, -3.761, 7.339], [-5.81, 0.454, 7.339], [-7.748, -5.8, 7.377], [-7.748, -1.585, 7.377], [-3.874, -5.8, 7.377], [-3.874, -1.585, 7.377], [-7.748, 2.63, 7.377], [-7.752, -4.431, 5.5], [-7.752, -0.216, 5.5], [-3.878, -4.431, 5.5], [-3.878, -0.216, 5.5], [-7.752, 3.999, 5.5], [-5.811, -5.811, 5.501], [-5.811, -1.596, 5.501], [-9.686, -1.596, 5.501], [-1.937, -1.596, 5.501], [-5.811, 2.619, 5.501], [-12.411, -2.461, 18.209], [-16.818, 1.191, 18.253], [-13.453, 0.662, 18.132], [-14.985, -5.093, 18.013], [-11.532, -5.6, 18.08], [-15.804, -1.912, 18.125], [-13.932, -8.255, 18.029], [-18.34, -4.531, 17.93], [-14.308, -1.044, 21.121], [-10.916, -1.572, 21.11], [-15.266, 2.14, 21.086], [-16.766, -3.695, 21.053], [-13.366, -4.214, 21.104], [-17.7, -0.531, 21.126], [-15.763, -6.838, 21.071], [-12.395, -7.366, 21.051], [-12.639, -2.338, 23.917], [-16.998, 1.35, 23.917], [-13.608, 0.823, 23.917], [-15.061, -4.973, 23.917], [-11.671, -5.5, 23.917], [-16.029, -1.812, 23.917], [-14.092, -8.134, 23.917], [-18.451, -4.446, 23.917], [-14.092, -1.109, 26.675], [-10.702, -1.636, 26.675], [-15.061, 2.052, 26.675], [-16.514, -3.743, 26.675], [-13.124, -4.27, 26.675], [-17.482, -0.582, 26.675], [-15.545, -6.905, 26.675], [-12.155, -7.432, 26.675]]}, "structure_relaxed_by_DFT": {"cell_angstrom": [[-7.749, 4.215, 0.0], [-3.874, -8.43, 0.0], [0.0, 0.0, 32.175]], "elements": ["Ti", "Ti", "Ti", "Ti", "Ti", "O", "O", "O", "O", "O", "O", "O", "O", "O", "O", "Pb", "Pb", "Pb", "Pb", "Pb", "O", "O", "O", "O", "O", "Ti", "Ti", "Ti", "Ti", "Ti", "O", "O", "O", "O", "O", "O", "O", "O", "O", "O", "Pb", "Pb", "Pb", "Pb", "Pb", "O", "O", "O", "O", "O", "Ti", "Ti", "Ti", "Ti", "Ti", "O", "O", "O", "O", "O", "O", "O", "O", "O", "O", "Pb", "Pb", "Pb", "Pb", "Pb", "O", "O", "O", "O", "O", "Tl", "Tl", "Tl", "Tl", "Tl", "Tl", "Tl", "Tl", "Tl", "Tl", "Tl", "Tl", "Tl", "Tl", "Tl", "Tl", "Tl", "Tl", "Tl", "Tl", "Tl", "Tl", "Tl", "Tl", "Tl", "Tl", "Tl", "Tl", "Tl", "Tl", "Tl", "Tl"], "positions_angstrom": [[-5.813, -6.188, 15.055], [-5.814, -1.956, 15.051], [-9.689, -1.98, 15.062], [-1.934, -1.918, 15.037], [-5.807, 2.283, 15.043], [-1.944, 0.486, 15.098], [-5.806, -3.717, 15.11], [-9.677, -3.735, 15.103], [-1.943, -3.685, 15.11], [-5.829, 0.52, 15.104], [-7.741, -5.856, 15.232], [-7.75, -1.626, 15.215], [-3.867, -5.862, 15.22], [-3.883, -1.616, 15.213], [-7.75, 2.597, 15.222], [-7.735, -4.174, 13.319], [-7.757, 0.033, 13.345], [-3.866, -4.185, 13.355], [-3.891, 0.044, 13.305], [-3.873, -8.378, 13.294], [-5.811, -5.839, 13.226], [-5.814, -1.613, 13.217], [-9.684, -1.622, 13.227], [-1.938, -1.606, 13.21], [-5.807, 2.602, 13.218], [-5.808, -6.164, 11.239], [-5.814, -1.955, 11.24], [-9.684, -1.949, 11.243], [-1.94, -1.957, 11.235], [-5.811, 2.263, 11.235], [-1.935, 0.503, 11.267], [-5.815, -3.719, 11.27], [-9.687, -3.714, 11.271], [-1.938, -3.718, 11.266], [-5.808, 0.501, 11.265], [-7.749, -5.803, 11.272], [-7.749, -1.593, 11.267], [-3.874, -5.807, 11.272], [-3.874, -1.588, 11.268], [-7.748, 2.628, 11.271], [-7.749, -4.238, 9.332], [-7.749, -0.023, 9.332], [-3.874, -4.238, 9.332], [-3.874, -0.023, 9.332], [-7.749, 4.192, 9.332], [-5.812, -5.821, 9.332], [-5.812, -1.606, 9.332], [-9.686, -1.606, 9.332], [-1.937, -1.606, 9.332], [-5.812, 2.609, 9.332], [-5.812, -6.198, 7.343], [-5.812, -1.983, 7.343], [-9.686, -1.983, 7.343], [-1.937, -1.983, 7.343], [-5.812, 2.232, 7.343], [-1.935, 0.454, 7.339], [-5.81, -3.761, 7.339], [-9.684, -3.761, 7.339], [-1.935, -3.761, 7.339], [-5.81, 0.454, 7.339], [-7.748, -5.8, 7.377], [-7.748, -1.585, 7.377], [-3.874, -5.8, 7.377], [-3.874, -1.585, 7.377], [-7.748, 2.63, 7.377], [-7.752, -4.431, 5.5], [-7.752, -0.216, 5.5], [-3.878, -4.431, 5.5], [-3.878, -0.216, 5.5], [-7.752, 3.999, 5.5], [-5.811, -5.811, 5.501], [-5.811, -1.596, 5.501], [-9.686, -1.596, 5.501], [-1.937, -1.596, 5.501], [-5.811, 2.619, 5.501], [-12.431, -2.452, 18.072], [-16.834, 1.191, 18.102], [-13.504, 0.684, 18.03], [-15.038, -5.046, 17.808], [-11.586, -5.576, 17.925], [-15.856, -1.908, 18.014], [-14.033, -8.236, 17.856], [-18.433, -4.51, 17.715], [-14.326, -1.01, 20.831], [-10.929, -1.523, 20.81], [-15.269, 2.19, 20.786], [-16.796, -3.662, 20.755], [-13.39, -4.183, 20.799], [-17.724, -0.492, 20.828], [-15.758, -6.78, 20.77], [-12.41, -7.334, 20.741], [-12.622, -2.354, 23.468], [-16.981, 1.334, 23.468], [-13.591, 0.808, 23.468], [-15.044, -4.988, 23.468], [-11.654, -5.515, 23.468], [-16.012, -1.827, 23.468], [-14.075, -8.149, 23.468], [-18.434, -4.461, 23.468], [-14.075, -1.124, 26.226], [-10.685, -1.651, 26.226], [-15.044, 2.037, 26.226], [-16.497, -3.759, 26.226], [-13.107, -4.286, 26.226], [-17.465, -0.597, 26.226], [-15.528, -6.92, 26.226], [-12.138, -7.447, 26.226]]}, "run_times": ["search of a film's placings with PET-MAD (107 atoms): 64 s on 16 vCPUs (AMD EPYC).", "r²SCAN+rVV10 relaxation of a slab, 5 runs (32 to 107 atoms): 72 to 293 s each on 16 vCPUs (AMD EPYC, Intel Xeon).", "r²SCAN+rVV10 levels of a slab (107 atoms): 122 s on 16 vCPUs (Intel Xeon)."]}